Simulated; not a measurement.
{"formula": "CaFeF5", "space_group": "C2/c", "property": "band gap and magnetic moments under pressure", "method": {"name": "r²SCAN+U (U = 2.5 eV on Fe), from cells of slightly less and more volume with the shape and atoms relaxed, at 0 K", "program": "dft", "known_error": "In our tests of r²SCAN on nine mostly stiff crystals without moments, the gap's dE/d ln V was on average 1.0 eV from the measured one and its dE/dP 7 meV per GPa, though a soft crystal's error per GPa can be many times that, and those tests say nothing of a magnet's slopes."}, "notes": ["The remaining notes are on the crystal's structure and ground state.", "In our tests on five chlorides and bromides, the gap in r²SCAN with a U was up to 1.5 eV too narrow. We have tested no fluoride, whose gap may be several eV too narrow.", "r²SCAN+U can choose the wrong magnetic order, or give one to a crystal that really has none."], "caution": "Some of these results are doubtful; see the notes after them.", "values": {"gap_slope_with_pressure_meV_per_GPa": -5.3, "gap_slope_with_log_volume_eV": 0.41, "least_direct_gap_slope_with_log_volume_eV": 0.42, "log_moment_slope_with_log_volume": 0.02, "hydrostatic_bulk_modulus_GPa": 78.2}, "structure": {"cell": {"a": 9.028, "b": 6.488, "c": 7.647, "beta": 115.16}, "sites": [["Ca", "4e", 0, 0.4553, 0.25], ["Fe", "4a", 0, 0, 0], ["F", "4e", 0, 0.0783, 0.25], ["F", "8f", 0.0125, 0.2965, 0.9706], ["F", "8f", 0.2303, 0.022, 0.6191]], "relaxed_in": "r²SCAN+U (U = 2.5 eV on Fe)", "starting_structure": "a calculated one from the Open Quantum Materials Database"}, "ground_state": {"method": "r²SCAN+U", "program": "dft", "energy_above_hull_meV_per_atom": 17, "band_gap_eV": 3.65, "magnetic_order": "antiferromagnetic"}, "notes_on_the_results": {"notes": ["With 2% less and more volume (steps of 0.02 in ln V), and the shape and atoms relaxed, in the same magnetic order, the pressure changes by +1.61 and −1.52 GPa, which is a bulk modulus of 78.2 GPa. Each 1% of volume changes a by 0.27%, b by 0.38% and c by 0.34%, and the angles too.", "The r²SCAN+U gap changes by −8 meV when squeezed and by +8 meV when stretched, so dE/d ln V is 0.41 eV and dE/dP is −5.3 meV per GPa.", "The gap stays direct, so the least direct gap has nearly the same slope.", "The integral of the spin density's size, which is 0.70 μB per atom, changes by −0.04% when squeezed and by +0.04% when stretched, so d ln m/d ln V is 0.02.", "A slope of under 1 eV in the volume is within the method's error, so even its sign is unsure.", "The remaining notes are on the crystal's structure and ground state.", "The crystal's relaxation moved far from the starting structure."]}, "run_times": {"this_property": ["r²SCAN+U relaxation in a fixed cell, 9 runs (28 atoms, 105 k-points, spin-polarised): from 63 s (1 step) to 2.6 min (5 steps) on 16 vCPUs (Intel Xeon), summing to 15 min.", "r²SCAN+U single point with band energies, 3 runs (28 atoms, 105 k-points, bands at 70 k-points, spin-polarised): 57 to 93 s each on 16 vCPUs (Intel Xeon), summing to 3.8 min.", "Together these used 5.1 vCPU-hours."]}}